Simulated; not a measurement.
{"material": "amorphous Si₆₂H₂₄N₇O₇ at 2.115 g/cm³", "nominal_atomic_percent": {"H": 24.0, "N": 7.0, "O": 7.0, "Si": 62.0}, "how_its_cells_were_made": "Learned potentials (NEPs) cooled 6 melts of about 118 atoms (starting temperature 2200 to 2500 K) at 4.9 to 22 K/ps, at the stated density. Of several coolings of each, the amorphous one of lowest energy was annealed by the learned potential PET-MAD. The amorphous ones were 5 from NEP89 and 1 from the NEP fitted to PBEsol. VASP, in r²SCAN+rVV10 without spin, then relaxed each glass's atoms at 0 K. Springs hindered gas molecules from forming while it was hot, and O from bonding to C or H. The density is an input. So fast a quench leaves far more dangling bonds than a real film has, and the composition may really crystallise or unmix.", "caution": "Some of these results are doubtful; see the notes after them.", "remarks": ["The cells together hold free molecules, which a real film might lose: 1 H3N."], "cells": 6, "density": {"method": "It's an input.", "g_per_cm3": 2.11}, "pressure": {"method": "The static pressure at that density, in r²SCAN+rVV10 by our DFT code.", "known_error": "It was within 1.5 GPa of VASP's in 19 films. It depends on the quench, and isn't a prediction of a deposited film's stress.", "gpa": 1.3}, "thermal_conductivity": {"method": "Calculated by the harmonic theory of Allen and Feldman, in r²SCAN+rVV10 without spin, by our plane-wave PAW DFT code. That relaxed each cell's atoms again at its volume, to 0.003 eV/Å, and found its force constants by perturbation theory, at 500 eV and the k-point (¼, ¼, ¼). They were interpolated to 4×4×4 wavevectors, with the long-ranged forces of the Born charges. Those forces are left out in cells 1, 2, 3, 5 and 6, and the levels there are smeared by 0.05 eV. A mode's diffusivity sums its couplings to the others by the heat flux, and we gave that sum's delta function a Gaussian's standard deviation of 1.2 meV, which is four spacings of the lower half of the modes. The modes have Bose–Einstein statistics, and the structure is frozen at every temperature. Anharmonicity, the long free paths of sound waves, any electrons' heat and a film's interfaces are left out.", "known_error": "It failed its check, and can read far too low. For 17 films of silicon nitride, silicon and carbon at room temperature, it gave a median 0.7 of the measured value, and 0.4 to 1.0 for eight in ten. It told them apart no better than one constant does. Hydrogenated silicon came out at a third of the measured value, and a bulk diamond-like carbon at under a tenth. Three carbon films read 0.8 to 1.5 at room temperature, and 0.4 to 0.9 at 100 K.", "numerical_tests": "In tests on ten networks' cells, more k-points moved the value at 300 K by 1% or less, and the Born charges' forces by up to 3%. Twice the atoms raised silicon's by 11%. VASP's force constants, with our own sum, agreed within about 1% in one cell.", "at_300_k_w_per_m_k": 0.555, "its_standard_error_over_the_cells": 0.008, "by_cell_at_300_k_w_per_m_k": {"1": 0.563, "2": 0.571, "3": 0.559, "4": 0.573, "5": 0.54, "6": 0.523}, "thermal_diffusivity_at_300_k_mm2_per_s": 0.323, "by_temperature_w_per_m_k": {"100 K": 0.331, "150 K": 0.432, "200 K": 0.493, "250 K": 0.53, "300 K": 0.555, "400 K": 0.583, "500 K": 0.598, "600 K": 0.606}, "notes_on_the_results": {"cautions": ["Cell 5: Its response to a field was very uneven, or off by over 10% by the program's estimate, so it was run again without the field."]}}, "minimum_thermal_conductivity": {"method": "Cahill and Pohl's formula, for comparison, with the speeds of sound from Voigt's averages of VASP's r²SCAN+rVV10 elastic constants. For those a learned potential proposed how the ions follow a strain.", "known_error": "For 17 films, the value at 300 K was a median 0.75 of the measured one, and 0.55 to 1.5 for eight in ten. It told them apart no better than one constant does.", "longitudinal_and_transverse_speeds_km_per_s": [6.61, 3.84], "at_300_k_w_per_m_k": 1.1, "at_high_temperature_w_per_m_k": 1.3}, "thermodynamics": {"method": "Our harmonic sums over the same r²SCAN+rVV10 modes of our DFT code, at constant volume.", "known_error": "They weren't checked against measurements. They leave out anharmonicity, expansion, the glass transition and the configurational entropy.", "heat_capacity_j_per_g_k": {"100 K": 0.303, "150 K": 0.475, "200 K": 0.617, "250 K": 0.728, "300 K": 0.813, "400 K": 0.93, "500 K": 1.0, "600 K": 1.05}, "vibrational_entropy_at_300_k_j_per_k_and_mole_of_atoms": 15.6, "zero_point_energy_mev_per_atom": 107.0}, "vibrations": {"method": "Our sums over the same harmonic r²SCAN+rVV10 modes and Allen–Feldman diffusivities of our DFT code, with the cells pooled. A participation ratio is 1 where all atoms share a mode's energy equally.", "known_error": "They weren't checked against measurements. In four cells of various glasses, VASP's wavenumbers agreed within about 5 cm⁻¹ (root mean square). So small a cell describes the lowest band poorly, and overstates a localised mode's participation ratio.", "columns": ["per cent of the modes", "their mean diffusivity in mm²/s", "per cent of the conductivity at 300 K", "their mean participation ratio at Γ", "per cent of the infrared intensity at Γ, by the Born charges of cell 4"], "by_wavenumber_per_cm": {"0 to 200": [22.3, 0.584, 60.9, 0.38, 1.2], "200 to 400": [23.0, 0.315, 29.6, 0.35, 4.3], "400 to 600": [25.0, 0.105, 8.5, 0.22, 9.8], "600 to 800": [11.6, 0.035, 0.9, 0.06, 29.9], "800 to 1000": [7.7, 0.02, 0.2, 0.06, 30.6], "1000 to 1200": [2.3, 0.016, 0.0, 0.04, 10.2], "1600 to 1800": [0.1, 0.0, 0.0, 0.02, 0.0], "2000 to 2200": [4.9, 0.003, 0.0, 0.01, 9.5], "2200 to 2400": [2.5, 0.003, 0.0, 0.01, 3.6], "3400 to 3600": [0.4, 0.0, 0.0, 0.01, 0.2]}}, "notes_on_the_results": {"caution": ["Some or all of this glass's cells have partly unmixed, into domains about as wide as a cell. So the values can depend on the cell's size, and needn't be a uniform glass's."]}, "run_times": ["r²SCAN+rVV10 relaxation, perturbation theory and Allen–Feldman sums in our DFT code, 5 runs (117 to 121 atoms): 1,525 to 1,845 s each on 16 vCPUs (AMD EPYC).", "r²SCAN+rVV10 relaxation, perturbation theory with a field and Allen–Feldman sums in our DFT code, 2 runs (116 to 120 atoms): 1,603 to 1,870 s each on 16 vCPUs (AMD EPYC)."]}